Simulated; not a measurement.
{"formula": "NpBr3", "space_group": "Cmcm", "property": "magnetic ordering temperature, exchange couplings and magnons", "method": {"name": "r²SCAN+rVV10 fit to collinear orders' energies, with a classical Monte Carlo", "program": "The DFT code and UppASD 6.0.2", "known_error": "Our tests had too few crystals with such spins to give its error."}, "notes": ["The couplings are from the energies of collinear orders, with the relaxed crystal held. 16 runs were made, in cells of up to 32 atoms. The k-meshes have 12 to 48 points. The order's distortion, which is averaged out of the structure, is left out of these runs too. It lowers the calculated order, so the model can understate that order's stability and its ordering temperature.", "The Curie–Weiss temperature is much rougher than an ordering temperature, and can have the wrong sign where couplings compete.", "With the same couplings, quantum spins S would have mean-field and Curie–Weiss temperatures (S + 1)/S times as large as these classical ones.", "The remaining notes are on the crystal's structure and ground state.", "A partly filled 5f shell has several states in r²SCAN, and a calculation can end in one that is up to 0.1 eV per atom above the lowest, with another gap and another ranking of the magnetic orders.", "The ground state's moments on neptunium are the spins alone, without the orbital moments that spin–orbit coupling brings. The real moments on neptunium, and their order, may be quite different, or they may vanish.", "r²SCAN puts the filled 5f levels of neptunium too high and the empty ones too low, so the real gap may be much wider than r²SCAN's, as it was by 1.5 to 2 eV in our tests of three dioxides.", "With spin–orbit coupling a gap in r²SCAN+rVV10 is usually too narrow, so it needn't be nearer the real one than the gap without.", "r²SCAN+rVV10 can choose the wrong magnetic order, or give one to a crystal that really has none."], "caution": "Some of these results are doubtful; see the notes after them.", "values": {"neel_temperature_K": null}, "structure": {"cell": {"a": 4.128, "b": 12.625, "c": 9.15}, "sites": [["Np", "4c", 0, 0.2415, 0.25], ["Br", "4c", 0, 0.5786, 0.25], ["Br", "8f", 0, 0.1449, 0.565]], "relaxed_in": "r²SCAN+rVV10", "starting_structure": "a calculated one from the Materials Project"}, "ground_state": {"method": "r²SCAN+rVV10", "program": "dft", "energy_above_hull_meV_per_atom": 8, "magnetic_order": "antiferromagnetic"}, "notes_on_the_results": {"notes": ["The fit is too poor for any of the figures below to be given as a value. Such a misfit comes from couplings of more than two spins, from orbitals that are filled differently in different orders, or from longer couplings than could be fitted.", "They are fitted to E = −Σ J e·e over pairs of unit vectors, so a positive J favours parallel spins. There are 7 couplings, out to 8.3 Å, which take in those of longer bonds. Of the couplings, 6 are too small to tell from none, and taken as none. The fit misses the energies by 42 meV per spin, where those energies span 180 meV per spin. The spins are Np 4.0 μB, by the orders' net moments. Spin–orbit coupling is left out, and the functional describes the f moments of Np badly, so what follows may be far from the truth.", "The chief couplings in meV, each with the first atom's number of such neighbours: Np–Np −37.4 (2 at 8.26 Å).", "All of one atom's couplings add up to: Np −74.7 meV.", "Cooled in UppASD, the model ends in a spiral or canted state, 75 meV per spin below this order. In that state the Np–Np pairs at 8.26 Å that are parallel in this order have a mean cosine of −1.00. The gain is under twice what the fit misses its own energies by, so it doesn't show which state is really lower.", "In a classical Monte Carlo (UppASD) it is disordered even at a twenty-fifth of the 272 K of mean field, so no ordering temperature or magnons are given. Its couplings of over a twentieth of the strongest join the spins only into chains. The Curie–Weiss temperature is −289 K.", "The remaining notes are on the crystal's structure and ground state.", "The crystal lies 8 meV per atom above another structure of this formula, a measured one (COD 1536873) in space group P6_3/m.", "In its magnetic order, a distortion shifts atoms by up to 0.02 Å, which is averaged out in the structure that is given."]}, "run_times": {"this_property": ["r²SCAN+rVV10 single point, 10 runs (spin-polarised): from 45 s (16 atoms, 24 k-points) to 4.8 min (32 atoms, 12 k-points) on 16 vCPUs (AMD EPYC), summing to 22 min.", "r²SCAN+rVV10 single point, 6 runs (spin-polarised): from 56 s (8 atoms, 48 k-points) to 2.2 min (16 atoms, 24 k-points) on 4 vCPUs (AMD EPYC), summing to 8.8 min.", "UppASD, classical Heisenberg Monte Carlo temperature scan with the model's ground state (4 spins and 4 couplings per cell, supercells of some thousands of spins): 15 s on 16 vCPUs (AMD EPYC).", "Together these used 6.6 vCPU-hours."]}}